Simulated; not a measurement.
{"formula": "CaCu9Ge4", "space_group": "I4/mcm", "property": "optical response and colour of a metal", "method": {"name": "r²SCAN", "program": "dft", "known_error": "In our tests on 21 metals, its reflectance near 633 nm missed the measured one by 4 percentage points in the median, but by 19 to 28 in copper, TiN and AuAl₂, and in an earlier test by 38 in VN."}, "notes": ["The spectrum is that of independent particles, without local fields or spin–orbit coupling. The free electrons' damping isn't calculated, but taken as 0.1 eV. The transitions between bands are smeared by 0.1 eV, and their lifetimes, which would smooth peaks and dips, are left out.", "A reflectance is a flat surface's at normal incidence, and the colour is that of its mirror reflection in daylight. They and ε are means over polarisations. The film is free-standing and has that mean ε, and the sunlight is AM1.5G. The sphere is far smaller than the wavelength, and a value for a range is a mean over photon energy.", "r²SCAN puts the filled d bands of Cu too high, so any transitions from them begin too low, in a true metal by some tenths of an eV.", "The lowest plasmon is taken as the first energy at which ε₁ rises through zero with an ε₂ under 2, or under 5 if that zero is sharp. The strongest peak of energy loss can lie far higher. Over 8 eV ε₁ often grazes zero, so the plasmon can be many eV wide, and another zero could have counted. Its energy hasn't been tested against measurement."], "structure": {"cell": {"a": 8.178, "c": 11.796}, "sites": [["Ca", "4a", 0, 0, 0.25], ["Cu", "4d", 0, 0.5, 0], ["Cu", "16k", 0.0626, 0.2024, 0], ["Cu", "16l", 0.118, 0.618, 0.3211], ["Ge", "16l", 0.1792, 0.6792, 0.1218]], "relaxed_in": "r²SCAN", "starting_structure": "a calculated one from the Alexandria database"}, "values": {"unscreened_plasma_energy_of_free_electrons_eV": 3.46, "least_unscreened_plasma_energy_over_polarisations_eV": 3.32, "polarisation_of_plasmon_and_onset": "none, as they are those of the mean ε", "lowest_plasmon_eV": 15.69, "interband_onset_eV": null, "reflectance_percent": {"450 nm": 56, "550 nm": 66, "633 nm": 66, "650 nm": 65}, "permittivity_at_633_nm": {"ε1": -9.7, "ε2": 32}, "interband_ε2": {"0.5 eV": 35, "0.75 eV": 44, "1 eV": 50, "1.25 eV": 50, "1.5 eV": 40, "2 eV": 30, "3 eV": 12, "5 eV": 6.9}, "plasmonic_quality_−ε1/ε2_at_633_nm": 0.3, "colour_CIELAB": {"L*": 85, "a*": -2, "b*": 8, "C*": 8}, "sunlight_absorbed_by_an_opaque_piece_percent": 37, "daylight_through_a_10_nm_film_percent": 19, "width_of_hyperbolic_range_eV": 0.0, "absorption_of_a_small_sphere_in_water_um2_per_um3": {"400 to 700 nm": 15, "700 to 1350 nm": 3.3}, "mean_interband_ε2_from_800_to_2500_nm": 45}, "ground_state": {"method": "r²SCAN", "program": "dft", "energy_above_hull_meV_per_atom": 0, "magnetic_order": "none"}, "notes_on_the_results": {"notes": ["The free electrons' plasma energy is 3.46 eV (3.5 across c and 3.3 along c). The mean ε₁ first rises through zero at 0.46 eV, but with an ε₂ of 46 that is too damped to count as a plasmon. The lowest zero that is sharp, or has little loss, is the plasmon at 15.69 eV.", "Up to 8 eV, the mean ε₂ of the transitions between bands has a local peak of 53 at 1.1 eV. It is already over 1 at 0.3 eV, the lowest energy that is looked at, so no onset is given. A clear window, in which it stays under 1 just above the plasmon, is looked for only where the plasmon lies under 5 eV.", "At 633 nm, depending on the polarisation, it reflects 64% across c and 71% along c, a contrast of 7 points.", "The absorption of a small sphere of it in water has no strong, clear peak between 0.5 and 5 eV, but rises to 72 μm² per μm³ by 5 eV. The sphere's plasmon needs ε₁ near −3.5 and a small ε₂.", "From 1.24 eV to 1.53 eV, ε₁ is negative for one polarisation and positive for another. But to count as hyperbolic it has to be larger in size than ε₂ in both, and no such range is 0.05 eV wide. Within that stretch it comes nearest at 1.39 eV, where ε is −6.1 + 40i across c and 9.1 + 55i along c."]}, "run_times": {"this_property": ["r²SCAN single point with independent-particle optics (28 atoms, 200 k-points, 100-point k-mesh for the optics, 370 bands, k·p interpolation between the k-points): 2.9 min on 16 vCPUs (Intel Xeon)."]}}